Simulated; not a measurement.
{"formula": "HoFeO3", "space_group": "Pnma", "property": "relaxed structure and ground state", "method": {"name": "HSEsol", "program": "our DFT code", "in_general": "The crystal is relaxed with density functional theory in our DFT code, a plane-wave PAW code, using HSEsol, a hybrid of PBEsol with a quarter of exact exchange at short range, with spin. DFT starts from a learned potential's guess (PET-MAD or PET-OMat) where that lies near the starting structure, and from the starting structure too where the guess goes far. A few collinear magnetic orders are tried wherever a moment survives, and the relaxation keeps the starting symmetry unless such an order lowers it. All this is at 0 K, for perfectly ordered crystals, without zero-point energy, spin–orbit coupling, a Hubbard U or long-range dispersion forces. Here r²SCAN relaxes each crystal first and searches its magnetic orders. HSEsol then relaxes it again on a coarser k-mesh, and its energy is corrected to the usual mesh by the change that r²SCAN shows between the two. In HSE06, where we tested it, that leaves an error of about 2 meV per atom in an insulator, and up to 20 in a metal. Where both functionals give a crystal no moments and a gap of over 0.15 eV, and r²SCAN shows that the coarser mesh displaces its structure, that is corrected in the same way.", "caveats": ["Holding 4f in the core can leave false steps in formation energy against La and Lu, which keep it in the valence. We haven't measured them in HSEsol. A frozen 4f shell overstates the lanthanides' contraction. In our r²SCAN tests against measured cells, insulators' volumes were typically 2% too large with Pr or Nd and 1 to 2% too small with Dy to Tm, against 0.5% too large with Y, La or Lu.", "HSEsol keeps HSE06's screening length, which HSE06's authors chose partly by its agreement with 13 solids' measured band gaps, and this crystal may have been among them.", "Our PAW files hold the 4f electrons of Ho in the core, as those of a trivalent ion, so its 4f moments and levels are left out unless a method treats that shell by name."]}, "notes": ["Ho is calculated as trivalent, with its 4f electrons held in the core, so their moment and levels are left out. Its PAW file is pslibrary's, regenerated by Quantum ESPRESSO 7.5's atomic code with an added f projector that was set by agreement with VASP.", "Holding 4f in the core can leave false steps in formation energy against La and Lu, which keep it in the valence. We haven't measured them in HSEsol. A frozen 4f shell overstates the lanthanides' contraction. In our r²SCAN tests against measured cells, insulators' volumes were typically 2% too large with Pr or Nd and 1 to 2% too small with Dy to Tm, against 0.5% too large with Y, La or Lu."], "structure": {"cell": {"a": 5.531, "b": 7.515, "c": 5.201}, "sites": [["Ho", "4c", 0.071, 0.25, 0.4797], ["Fe", "4a", 0, 0, 0], ["O", "4c", 0.4589, 0.25, 0.6147], ["O", "8d", 0.195, 0.5588, 0.6922]], "relaxed_in": "HSEsol", "starting_structure": "a measured one from the Crystallography Open Database", "before_relaxation": {"space_group": "Pnma", "cell": {"a": 5.591, "b": 7.602, "c": 5.278}, "sites": [["Ho", "4c", 0.068, 0.25, 0.4822], ["Fe", "4a", 0, 0, 0], ["O", "4c", 0.4605, 0.25, 0.6091], ["O", "8d", 0.1948, 0.556, 0.6924]]}}, "values": {"volume_Å3_per_atom": 10.81, "density_g_per_cm3": 8.26, "formation_energy_eV_per_atom": -2.865, "band_gap_eV": 3.53, "least_direct_gap_eV": 3.53, "magnetic_order_without_4f_moments": "antiferromagnetic", "net_spin_moment_without_4f_moments_μB_per_formula_unit": 0.0, "largest_atomic_spin_moment_without_4f_moments_μB": 3.94}, "measured": ["Measured at an unlisted temperature: a = 5.591 Å, b = 7.602 Å and c = 5.278 Å (Marezio et al., Acta Crystallographica B 26, 2008, 1970; COD 2107086). The relaxed volume is 3.6% smaller. In the measured cell, the relaxed fractional coordinates put every atom within 0.04 Å of its measured place."], "notes_on_the_results": {"notes": ["Relaxed HoFeO₃: space group Pnma, 20 atoms in the primitive cell, 10.81 Å³ per atom, 8.26 g/cm³", "Neighbours: Ho has 8 O at 2.20 to 2.66 Å [1 more O at 3.15 Å]. Fe has 6 O (4 at 1.98 and 2 at 2.01 Å) [FeO₆ octahedron]. O1 has 2 Fe at 1.98 Å (142° apart) and 2 Ho at 2.20 and 2.26 Å. O2 has 2 Fe at 1.98 and 2.01 Å (144° apart) and 3 Ho (1 at 2.24, 1 at 2.44 and 1 at 2.66 Å). The shortest Ho–Fe distance is 3.03 Å, Ho–Ho 3.65 Å and Fe–Fe 3.76 Å.", "Formation energy: −2.865 eV per atom, from hcp Ho (space group P6_3/mmc, with weak ferromagnetic 5d moments in HSEsol), ferromagnetic bcc Fe (space group Im-3m) and O₂ molecules.", "Magnetism: antiferromagnetic, with no net moment. Spins are opposed in all of the Fe–Fe pairs at 3.76 Å and in all at 3.80 Å. The spins form alternating (110) layers, 2.2 Å apart. The pairs that O bridges at over 140° are Fe–O–Fe at 3.76 Å (142°) and 3.80 Å (144°), all opposed. The moments within atomic spheres, whose radii are about 0.4 of each atom's shortest bond and so grow with it, are Fe ±3.94 μB. Ho's 4f moment is left out, since its 4f electrons are held in the core. r²SCAN searched the magnetic orders from 18 collinear starts, and its best with opposed spins was then relaxed in HSEsol, as were parallel spins. In HSEsol it lies 203 meV per Fe below them. In r²SCAN itself, the best order with opposed spins lies 280 meV per Fe below parallel spins.", "r²SCAN had relaxed the crystal to 11.06 Å³ per atom.", "Band gap (HSEsol): 3.53 eV, direct, at the zone-boundary point k = (0, 0.5, 0.5). On this structure r²SCAN's gap is 1.60 eV, and direct. Here k is in the reciprocal axes of the conventional cell."]}, "run_times": {"this_calculation": ["The learned potential PET-OMat, first guess at the structure, which DFT may not use (20 atoms): 7 s on 4 vCPUs (AMD EPYC).", "Our DFT code, r²SCAN single point, 7 runs (20 atoms): from 16 s (72 k-points, light settings) to 39 s (54 k-points, spin-polarised) on 4 vCPUs, summing to 3.4 min.", "Our DFT code, r²SCAN single point, 22 runs (spin-polarised): from 10 s (20 atoms, 72 k-points, light settings) to 72 s (20 atoms, 420 k-points) on 16 vCPUs, summing to 7.5 min.", "Our DFT code, r²SCAN relaxation, 2 runs (20 atoms, spin-polarised): 36 s (54 k-points, 7 steps) and 37 s (90 k-points, 6 steps) on 16 vCPUs (AMD EPYC).", "Our DFT code, HSEsol single point, 5 runs (20 atoms, spin-polarised): from 93 s (24 k-points) to 2.1 min (32 k-points) on 16 vCPUs, summing to 8.6 min.", "Our DFT code, PBEsol+U single point, 2 runs (20 atoms, 18 k-points, spin-polarised): 6 to 13 s each on 4 vCPUs.", "Our DFT code, HSEsol relaxation, 2 runs (20 atoms, 24 k-points, spin-polarised): 5.5 min (6 steps) and 6.3 min (5 steps) on 16 vCPUs (AMD EPYC).", "Our DFT code, r²SCAN single point with band energies, 2 runs (20 atoms, 200 k-points, spin-polarised): 18 s (bands at 5 k-points) and 28 s (bands at 101 k-points) on 16 vCPUs (AMD EPYC).", "Together these used 8.2 vCPU-hours."]}}